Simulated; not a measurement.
{"formula": "Hf", "space_group": "P6_3/mmc", "property": "surface energy and work function", "of": {"face": "(1 0 -1 0)", "termination": "Hf, with Hf at 0.92 Å beneath it as cut"}, "method": {"name": "r²SCAN on a slab", "program": "dft", "known_error": "In our r²SCAN tests, work functions were 0.2 eV too low on average and up to 0.7 (37 faces of 16 crystals), and five elements' mean surface energies within 21% of measurement; compounds' are untested."}, "notes": ["The surface stress is rough: in our test on one face of a metal, it went from 0.8 to 1.9 N/m with the mesh and the thickness.", "The cut breaks 37.2 Hf–Hf (3.13 to 3.20 Å) bonds per nm², for the two new faces together.", "The slab is bare and stoichiometric. A learned potential (PET-OMat) chose its cut and starting positions, from which r²SCAN relaxed it. A reconstruction may have been missed, and no other thickness was tried.", "The values leave out spin–orbit coupling."], "caution": "The crystal's structure or ground state is in some doubt; see the notes after the results.", "structure": {"cell": {"a": 3.198, "c": 5.047}, "sites": [["Hf", "2c", "1/3", "2/3", 0.25]], "relaxed_in": "r²SCAN", "starting_structure": "a measured one from the Crystallography Open Database", "slab": {"atoms": 12, "thickness_A": 16.6, "surface_cell": {"a": 3.2, "b": 5.05, "gamma": 90.0}}}, "values": {"surface_energy_J_per_m2": 2.07, "work_function_eV": 3.88, "tensile_surface_stress_averaged_over_directions_N_per_m": 1.8, "outer_atoms_move_out_from_slab_middle_A": {"Hf": -0.1}}, "measured": ["The measured work function is 3.9 eV, at room temperature, by photoelectric yield, on a polycrystalline film (Eastman, Physical Review B, 1970).", "A measured value depends on the face, and on how clean and flat the surface was.", "Measured on Hf (P63/mmc): work function 3.53 eV (Richardson plot, bulk metal, thermionic emission).", "Measured on Hf (hcp, P63/mmc): work function 3.9 eV (photoemission)."], "ground_state": {"method": "r²SCAN", "program": "dft", "energy_above_hull_meV_per_atom": 0, "magnetic_order": "none"}, "notes_on_the_results": {"notes": ["The remaining notes are on the crystal's structure and ground state.", "Learned potentials relaxed some other structures of this formula and put them higher, and DFT didn't calculate them, so one may still be lower."]}, "run_times": {"this_property": ["The learned potential PET-OMat, first guess at the structure, which DFT may not use (2 atoms): 11 s on 4 vCPUs (Intel Xeon).", "The learned potential PET-OMat, screening and relaxations of candidate slabs, 3 runs (at most 112 atoms): from 20 s (1 face) to 53 s (12 faces) on 16 vCPUs (AMD EPYC), summing to 1.8 min.", "r²SCAN relaxation in a fixed cell (6 atoms, 144 k-points, cell with vacuum, 4 steps): 33 s on 4 vCPUs (AMD EPYC).", "r²SCAN relaxation in a fixed cell, 2 runs (12 atoms, cell with vacuum, 4 steps): 58 s (96 k-points) and 71 s (84 k-points) on 16 vCPUs (AMD EPYC).", "r²SCAN single point, 4 runs: from 4 s (2 atoms, 3,757 k-points) to 30 s (2 atoms, 4,590 k-points) on 4 vCPUs (AMD EPYC), summing to 66 s.", "r²SCAN single point, 2 runs (12 atoms, cell with vacuum): 23 s (187 k-points) and 77 s (170 k-points) on 16 vCPUs.", "Together these used 96 vCPU-minutes.", "These runs were for 3 cuts of its faces together."]}}